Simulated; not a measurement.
{"formula": "TaWTeSe3", "space_group": "Pm", "property": "band gap and magnetic moments under pressure", "method": {"name": "r²SCAN+rVV10, from cells of slightly less and more volume with the shape and atoms relaxed, at 0 K", "program": "dft", "known_error": "In our tests of r²SCAN on nine mostly stiff crystals without moments, the gap's dE/d ln V was on average 1.0 eV from the measured one and its dE/dP 7 meV per GPa, though a soft crystal's error per GPa can be many times that, and those tests say nothing of a magnet's slopes."}, "notes": ["Its molecules, chains or layers are only weakly bound to one another, so the modulus, and any slope per GPa, is rough.", "The remaining notes are on the crystal's structure and ground state.", "The ground state's two gaps alone don't show whether spin–orbit coupling has inverted the bands.", "With spin–orbit coupling a gap in r²SCAN+rVV10 is usually too narrow, unless the bands are inverted, so it needn't be nearer the real one than the gap without.", "r²SCAN+rVV10 can choose the wrong magnetic order, or give one to a crystal that really has none."], "caution": "Some of these results are doubtful; see the notes after them.", "values": {"gap_slope_with_pressure_meV_per_GPa": -25.1, "gap_slope_with_log_volume_eV": 0.89, "least_direct_gap_slope_with_log_volume_eV": 0.82, "log_moment_slope_with_log_volume": 2.09, "hydrostatic_bulk_modulus_GPa": 35.5}, "structure": {"cell": {"a": 5.967, "b": 3.442, "c": 6.929, "beta": 106.43}, "sites": [["Ta", "1a", 0, 0, 0], ["W", "1b", 0.471, 0.5, 0.001], ["Te", "1a", 0.7391, 0, 0.2766], ["Se", "1a", 0.5726, 0, 0.7658], ["Se", "1b", 0.0696, 0.5, 0.7468], ["Se", "1b", 0.2362, 0.5, 0.2541]], "relaxed_in": "r²SCAN+rVV10", "starting_structure": "a calculated one, made by putting other elements into a structure from the Materials Project or the Crystallography Open Database and relaxing it with the learned potential PET-OMat"}, "ground_state": {"method": "r²SCAN+rVV10", "program": "dft", "energy_above_hull_meV_per_atom": 21, "band_gap_eV": 0.17, "band_gap_with_spin_orbit_eV": 0.07, "magnetic_order": "antiferromagnetic"}, "notes_on_the_results": {"notes": ["With 1% less and more volume (steps of 0.01 in ln V), and the shape and atoms relaxed, in the same magnetic order, the pressure changes by +0.38 and −0.33 GPa, which is a bulk modulus of 35.5 GPa. Each 1% of volume changes a by 0.12%, b by 0.13% and c by 0.69%, and the angles too.", "The r²SCAN+rVV10 gap changes by −9 meV when squeezed and by +9 meV when stretched, so dE/d ln V is 0.89 eV and dE/dP is −25.1 meV per GPa.", "The least direct gap changes by −9 meV when squeezed and by +8 meV when stretched, so its dE/d ln V is 0.82 eV and its dE/dP is −23.1 meV per GPa.", "The integral of the spin density's size, which is 0.10 μB per atom, changes by −2.15% when squeezed and by +2.03% when stretched, so d ln m/d ln V is 2.09.", "A slope of under 1 eV in the volume is within the method's error, so even its sign is unsure.", "Spin–orbit coupling more than halves the gap in r²SCAN+rVV10, so these values, which leave it out, may be far off.", "The remaining notes are on the crystal's structure and ground state.", "In r²SCAN+rVV10, a gap as narrow as this crystal's is often half the real one, or less."]}, "run_times": {"this_property": ["r²SCAN+rVV10 relaxation in a fixed cell, 7 runs (12 atoms, 144 k-points, spin-polarised): from 36 s (1 step) to 1.8 min (5 steps) on 16 vCPUs (AMD EPYC), summing to 7.8 min.", "r²SCAN+rVV10 single point with band energies, 3 runs (12 atoms, 144 k-points, spin-polarised): from 41 s (bands at 142 k-points) to 60 s (bands at 139 k-points) on 16 vCPUs (AMD EPYC), summing to 2.4 min.", "Together these used 2.7 vCPU-hours."]}}